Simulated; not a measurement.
{"material": "HfO2 with Ti on 6.25% of the cation sites, as a (111) film at -3% biaxial strain", "series": ["Fluorite oxides with 2 Ti on cation sites, in a cell of 32 formula units, as a (111) film at -3% strain: the host changes", "HfO2 with 2 X on cation sites, in a cell of 32 formula units, as a (111) film at -3% strain: the element X changes", "HfO2 with 2 Ti on cation sites, in a cell of 32 formula units, as a (111) film: the strain changes"], "method": "Plane-wave PAW DFT in our DFT code, with static nuclei, in a neutral periodic cell of 32 formula units, Hf30Ti2O64. Structures were searched with the learned potential PET-MAD, which also proposed the steps, and relaxed on r²SCAN+rVV10's forces at the k-point (¼, ¼, ¼). Values in r²SCAN, PBEsol and LDA are each relaxed again in that functional, on its own lattice, and HSE06's are single points on the r²SCAN+rVV10 structures. Energies, gaps and charges are taken on four k-points that include Γ, after a search for lower electronic states, which also tries spin in the main method, and in the others if the gap is narrow. A gap is between the last filled and the first empty level there, a defect's included. The smooth cutoff is centred at 570 eV, or 510 eV in HSE06. The film is a bulk cell with no surfaces, whose plane is held at this strain from the same composition's stress-free polar phase (positive is tensile). It can stretch and shear out of that plane. The polar phase's long axis is a, its polar and spacer layers alternate along b, and its polar axis is c. Space groups are those of the pure oxides. The starting state was tested for a plateau by relaxing its atoms further, towards 0.001 eV/Å, and then its cell if they moved, and any fall of over 0.5 meV per formula unit was kept. The reversed states and any minimum on a route weren't tested so. The cations are in one fixed quasi-random arrangement. Coordinations are Hoppe's effective ones, with their weighted bond lengths. The dopants' and vacancies' sites aren't searched again in the reversed state, so it can differ in energy. Uniform reversal is a climbing elastic band on which the rows of anions along c are held in step, as is the ions' net shift along a and b. The atoms are otherwise free. A barrier is its top over the starting state. That top wasn't tested for a second unstable direction, so a lower way may lie beside it. The polarisation is half the charge that a reversal moves along c, by Berry phases. Those phases, and the images' and the reversed state's energies, are at (¼, ¼, ¼). The steepest slope is the field along c at which the band's own path would run downhill throughout. Nothing is relaxed in a field, so it only estimates the intrinsic coercive field. Real films switch by nuclei and moving walls, at lower fields. The free path holds no atoms, and its barrier depends on the cell's size. It was searched with PET-MAD, on which its way between the saddles rests. The other methods have only the saddle that is highest in the main one.", "known_errors": ["The checks against measurements give mean differences, for r²SCAN+rVV10 unless another method is named. Our marks were set beforehand. A value's is in brackets, and changes between compositions or stresses have to be within 50% of their size, with 80% going the right way.", "The polarisation by the tetragonal route, against spontaneous ones inferred from Y-doped HfO2 films: 12% off on 3 values (mark 20%). This met our marks.", "That polarisation, against √3 times the remanent one of (111) HfO2 films with Ce, Y or Zr: 2.1 times as large on 5 values (mark 20%); the changes are 46% off; 2 of 2 go the right way. This missed our marks. A remanent value counts only the part of a film that is polar and switches.", "The steepest slope of a uniform reversal's energy against its polarisation, on the route where it's least, against the coercive fields along c of (111) HfO2 films with Ce, Y or Zr: 7.7 times as large on 5 values (mark 50%). This missed our marks. Films switch by nuclei and moving walls.", "Barriers have no measured values. Other dopants weren't checked, nor the effects of vacancies or strain.", "VASP's r²SCAN+rVV10 differs by 4% on 22 barriers (of 74 meV per formula unit on average).", "In undoped crystals, on 24 barriers (of 106 meV per formula unit on average), the differences from the RPA are 5% for r²SCAN+rVV10, 7% for r²SCAN, 5% for PBEsol, 9% for LDA and 12% for HSE06.", "The free path is searched twice, the second time harder, and the lower sound one is kept. ", "Our DFT code warns that the Berry phases' mesh is coarse, but 2×2×4 k-points changed 15 polarisations by 0.3% at most.", "Another quasi-random arrangement of the dopants changed 48 uniform barriers by 11% on average, and 37 meV per formula unit at most."], "doubts": ["Some of these results are doubtful; see the notes after them."], "starting_state": {"r²SCAN+rVV10": {"a_b_c_A": [5.151, 4.945, 4.978], "angles_deg": [87.8, 87.9, 88.0], "volume_per_cation_site_A3": 31.64, "by_element": {"Ti": {"coordination": 6.3, "bond_A": 2.012, "bader_charge_e": 2.36}, "Hf": {"coordination": 6.8, "bond_A": 2.106, "bader_charge_e": 2.72}, "O": {"coordination": 3.4, "bond_A": 2.098, "bader_charge_e": -1.35}}, "mean_anion_shifts_from_fluorite_A": {"tetragonal_along_a": 0.348, "polar_along_c": 0.308, "antipolar_along_c": 0.303}, "mean_stress_in_the_plane_GPa": -14.2}, "gap_eV": {"r²SCAN+rVV10": 3.45, "HSE06": 4.75}}, "uniform_reversal": {"by the tetragonal structure": {"motion": "The threefold oxygens go back through their fluorite sites, and the same layers end polar.", "barrier_meV_per_formula_unit": {"r²SCAN+rVV10": 44.9, "LDA": 47.8, "HSE06": 22.5}, "HSE06_along_the_band": {"about": "The r²SCAN+rVV10 top is image 3, where the start is 0. HSE06 was run on each inner image whose r²SCAN+rVV10 energy over the start is positive and exceeds 80% of HSE06's at that top, and its highest counts as its top. Its own path wasn't relaxed.", "energy_by_image_meV_per_formula_unit": {"2": 18.2, "3": 22.5, "4": 3.2, "9": -0.3}}, "polarisation_uC_per_cm2": {"r²SCAN+rVV10": 60.5, "r²SCAN": 57.6, "PBEsol": 60.5, "LDA": 63.4}, "steepest_slope_as_a_field_there_and_back_MV_per_cm": {"r²SCAN+rVV10": [11.6, 12.1], "r²SCAN": [9.4, 14.3], "PBEsol": [10.7, 13.4], "LDA": [12.8, 10.8]}, "reversed_state's_energy_meV_per_formula_unit": {"r²SCAN+rVV10": -3.5, "r²SCAN": -4.3, "PBEsol": -3.4, "LDA": -3.0}, "r²SCAN+rVV10": {"band": "It began as a straight one by the undistorted tetragonal structure, since a band by way of the relaxed tetragonal minimum was higher.", "polarisation_normal_to_the_film_uC_per_cm2": 36.5, "anions'_mean_travel_against_the_cations_A": 0.607, "effective_charge_of_an_anion_over_that_travel_e": -1.97, "images": {"charge_switched_uC_per_cm2": [0.0, 8.2, 19.0, 32.5, 46.8, 59.7, 62.4, 64.0, 76.4, 92.2, 104.6, 113.8, 120.9], "energy_meV_per_formula_unit": [0.0, 9.7, 33.3, 45.2, 31.2, 3.3, 3.3, 2.3, 15.0, 23.9, 17.3, 3.0, -3.5], "largest_force_left_eV_per_A": 0.05}}, "top": {"r²SCAN+rVV10": {"a_b_c_A": [5.233, 4.988, 5.034], "angles_deg": [86.7, 86.4, 86.6], "volume_per_cation_site_A3": 32.68, "by_element": {"Ti": {"coordination": 5.1, "bond_A": 1.948, "bader_charge_e": 2.35}, "Hf": {"coordination": 6.2, "bond_A": 2.097, "bader_charge_e": 2.73}, "O": {"coordination": 3.1, "bond_A": 2.088, "bader_charge_e": -1.35}}, "mean_anion_shifts_from_fluorite_A": {"tetragonal_along_a": 0.342, "polar_along_c": 0.145, "antipolar_along_c": 0.146}, "mean_stress_in_the_plane_GPa": -9.0}, "gap_eV": {"r²SCAN+rVV10": 3.34, "HSE06": 4.62}}}, "with the layers changing roles": {"motion": "The spacer layers turn polar as the polar ones turn into spacers. Halfway is the Pbcn structure, or the tetragonal one where the antipolar shift vanishes.", "barrier_meV_per_formula_unit": {"r²SCAN+rVV10": 44.2, "LDA": 47.1, "HSE06": 21.4}, "HSE06_along_the_band": {"about": "The r²SCAN+rVV10 top is image 3, where the start is 0. HSE06 was run on each inner image whose r²SCAN+rVV10 energy over the start is positive and exceeds 80% of HSE06's at that top, and its highest counts as its top. Its own path wasn't relaxed.", "energy_by_image_meV_per_formula_unit": {"2": 19.8, "3": 21.4, "4": 5.8, "8": 6.2, "9": 21.4, "10": 19.8}}, "polarisation_uC_per_cm2": {"r²SCAN+rVV10": 61.3, "r²SCAN": 59.0, "PBEsol": 61.5, "LDA": 64.2}, "steepest_slope_as_a_field_there_and_back_MV_per_cm": {"r²SCAN+rVV10": [12.9, 12.6], "r²SCAN": [18.6, 17.1], "PBEsol": [15.2, 14.4], "LDA": [12.4, 12.4]}, "reversed_state's_energy_meV_per_formula_unit": {"r²SCAN+rVV10": 0.0, "r²SCAN": 0.0, "PBEsol": 0.0, "LDA": 0.0}, "antipolar_shift_near_halfway_A": {"r²SCAN+rVV10": 0.0, "r²SCAN": 0.0, "PBEsol": 0.0, "LDA": 0.0}, "r²SCAN+rVV10": {"polarisation_normal_to_the_film_uC_per_cm2": 37.0, "anions'_mean_travel_against_the_cations_A": 0.616, "effective_charge_of_an_anion_over_that_travel_e": -1.97, "images": {"charge_switched_uC_per_cm2": [0.0, 11.2, 22.2, 32.8, 45.4, 56.4, 61.6, 66.7, 77.6, 90.0, 100.7, 111.6, 122.6], "energy_meV_per_formula_unit": [0.0, 16.1, 37.0, 44.6, 33.7, 10.4, 1.2, 11.0, 34.0, 44.6, 37.0, 16.0, 0.0], "largest_force_left_eV_per_A": 0.04}}, "top": {"r²SCAN+rVV10": {"a_b_c_A": [5.238, 4.987, 5.036], "angles_deg": [86.7, 86.4, 86.6], "volume_per_cation_site_A3": 32.71, "by_element": {"Ti": {"coordination": 5.1, "bond_A": 1.949, "bader_charge_e": 2.35}, "Hf": {"coordination": 6.2, "bond_A": 2.096, "bader_charge_e": 2.73}, "O": {"coordination": 3.1, "bond_A": 2.087, "bader_charge_e": -1.35}}, "mean_anion_shifts_from_fluorite_A": {"tetragonal_along_a": 0.345, "polar_along_c": 0.144, "antipolar_along_c": 0.15}, "mean_stress_in_the_plane_GPa": -9.0}, "gap_eV": {"r²SCAN+rVV10": 3.39, "HSE06": 4.67}}}, "across the cation planes": {"motion": "The threefold oxygens go on through a plane of cations, by the Pbcm structure. That moves charge the opposite way to the other two routes.", "barrier_meV_per_formula_unit": {"r²SCAN+rVV10": 119.2, "r²SCAN": 133.6, "PBEsol": 120.8, "LDA": 114.7, "HSE06": 141.6}, "polarisation_uC_per_cm2": {"r²SCAN+rVV10": 65.6, "r²SCAN": 67.7, "PBEsol": 65.6, "LDA": 64.9}, "steepest_slope_as_a_field_there_and_back_MV_per_cm": {"r²SCAN+rVV10": [16.1, 15.0], "r²SCAN": [17.2, 16.0], "PBEsol": [17.3, 15.7], "LDA": [17.7, 15.9]}, "reversed_state's_energy_meV_per_formula_unit": {"r²SCAN+rVV10": -5.0, "r²SCAN": -5.9, "PBEsol": -4.8, "LDA": -4.5}, "r²SCAN+rVV10": {"polarisation_normal_to_the_film_uC_per_cm2": 39.6, "anions'_mean_travel_against_the_cations_A": 0.638, "effective_charge_of_an_anion_over_that_travel_e": -2.03, "images": {"charge_switched_uC_per_cm2": [0.0, 8.0, 18.5, 31.0, 45.3, 61.4, 81.9, 98.8, 112.4, 123.1, 131.2], "energy_meV_per_formula_unit": [0.0, 8.4, 35.7, 74.8, 108.1, 119.5, 106.1, 69.4, 29.6, 3.1, -5.0], "largest_force_left_eV_per_A": 0.07}}, "top": {"r²SCAN+rVV10": {"a_b_c_A": [5.152, 4.921, 4.924], "angles_deg": [88.6, 88.5, 88.2], "volume_per_cation_site_A3": 31.18, "by_element": {"Ti": {"coordination": 5.5, "bond_A": 1.963, "bader_charge_e": 2.34}, "Hf": {"coordination": 6.4, "bond_A": 2.104, "bader_charge_e": 2.71}, "O": {"coordination": 3.1, "bond_A": 2.084, "bader_charge_e": -1.34}}, "mean_anion_shifts_from_fluorite_A": {"tetragonal_along_a": 0.38, "polar_along_c": 0.601, "antipolar_along_c": 0.603}, "mean_stress_in_the_plane_GPa": -10.6}, "gap_eV": {"r²SCAN+rVV10": 3.51, "HSE06": 4.79}}}}, "easiest_uniform_route": {"r²SCAN+rVV10": "with the layers changing roles or by the tetragonal structure (within 2 meV)", "LDA": "with the layers changing roles or by the tetragonal structure (within 2 meV)", "HSE06": "with the layers changing roles or by the tetragonal structure (within 2 meV)"}, "lowest_free_path_found": {"search": "PET-MAD relaxed 14 paths, towards 3 reversed states. The one that was kept, by its r²SCAN+rVV10 top, began as the route across the cation planes, taken by single rows of oxygen. It has 6 high summits in PET-MAD, of which r²SCAN+rVV10 refined 1.", "barrier_meV_per_formula_unit": {"r²SCAN+rVV10": 16.7, "r²SCAN": 18.4, "PBEsol": 16.4, "LDA": 16.5, "HSE06": 18.5}, "PET-MAD": {"deepest_well_on_the_way_under_both_polar_states_meV_per_formula_unit": 23}, "r²SCAN+rVV10": {"barrier_eV_per_cell": 0.53, "barrier_over_the_lowest_uniform_one": 0.38, "rows_of_oxygen_at_the_top": {"under a fifth of the way": 7, "on their way": 1, "over four fifths of the way": 0}}, "top": {"r²SCAN+rVV10": {"a_b_c_A": [5.142, 4.951, 4.991], "angles_deg": [87.6, 87.9, 88.0], "volume_per_cation_site_A3": 31.69, "by_element": {"Ti": {"coordination": 6.3, "bond_A": 2.011, "bader_charge_e": 2.35}, "Hf": {"coordination": 6.7, "bond_A": 2.106, "bader_charge_e": 2.72}, "O": {"coordination": 3.4, "bond_A": 2.096, "bader_charge_e": -1.35}}, "mean_anion_shifts_from_fluorite_A": {"tetragonal_along_a": 0.349, "polar_along_c": 0.359, "antipolar_along_c": 0.359}, "mean_stress_in_the_plane_GPa": -12.5}, "gap_eV": {"r²SCAN+rVV10": 3.5, "HSE06": 4.8}}}, "changes": {"from": "HfO2 with Ti on 6.25% of the cation sites, as a (111) film at 0% biaxial strain", "the barrier to uniform reversal by the tetragonal structure, in meV per formula unit": {"r²SCAN+rVV10": -34.2, "LDA": -31.9, "HSE06": -45.9, "methods_agree_on_the_sign": "yes"}, "the barrier to uniform reversal with the layers changing roles, in meV per formula unit": "Not compared, as the two cases' bands pass by different structures halfway.", "the barrier to uniform reversal across the cation planes, in meV per formula unit": {"r²SCAN+rVV10": -36.3, "PBEsol": -35.3, "HSE06": -40.0, "methods_agree_on_the_sign": "yes"}, "the barrier on the lowest free path found, in meV per formula unit": {"r²SCAN+rVV10": -34.4, "r²SCAN": -33.6, "PBEsol": -30.7, "LDA": -33.0, "methods_agree_on_the_sign": "yes"}, "the polarisation that reverses by the tetragonal structure, in μC/cm²": {"r²SCAN+rVV10": 6.4, "r²SCAN": 6.2, "PBEsol": 5.9, "LDA": 5.8, "methods_agree_on_the_sign": "yes"}, "the polarisation that reverses across the cation planes, in μC/cm²": {"r²SCAN+rVV10": -3.3, "r²SCAN": -3.0, "PBEsol": -2.7, "LDA": -2.6, "methods_agree_on_the_sign": "yes"}}, "r²SCAN+rVV10_structure_at_the_top_with_the_layers_changing_roles": {"cell_A": [[10.468, 0.267, 0.305], [0.337, 9.964, 0.305], [0.337, 0.267, 10.063]], "fractional_positions": {"Ti": "0.0121 0.9866 0.0067; 0.2456 0.5212 0.2712", "Hf": "0.0073 0.9959 0.5081; 0.9908 0.2312 0.2503; 0.9824 0.2398 0.7559; 0.0092 0.4931 0.0080; 0.0087 0.4954 0.5069; 0.9888 0.7362 0.2532; 0.9861 0.7422 0.7546; 0.2475 0.0140 0.2655; 0.2371 0.0139 0.7680; 0.2614 0.2652 0.0343; 0.2644 0.2494 0.5143; 0.2386 0.5122 0.7614; 0.2621 0.7503 0.0216; 0.2643 0.7514 0.5175; 0.4994 0.9975 0.0087; 0.5091 0.0002 0.5073; 0.4939 0.2463 0.2561; 0.4807 0.2438 0.7562; 0.5049 0.5009 0.0074; 0.5083 0.4953 0.5101; 0.4907 0.7435 0.2549; 0.4847 0.7434 0.7536; 0.7425 0.0093 0.2584; 0.7352 0.0150 0.7622; 0.7652 0.2531 0.0175; 0.7684 0.2467 0.5127; 0.7418 0.5113 0.2606; 0.7392 0.5122 0.7614; 0.7643 0.7528 0.0164; 0.7670 0.7493 0.5154", "O": "0.1466 0.1286 0.1344; 0.1081 0.1375 0.3879; 0.1407 0.1432 0.6387; 0.0820 0.1184 0.8874; 0.0929 0.3777 0.1580; 0.1806 0.4042 0.4123; 0.0826 0.3978 0.6712; 0.1676 0.3901 0.9116; 0.1495 0.6227 0.1398; 0.1063 0.6344 0.3824; 0.1394 0.6402 0.6333; 0.0995 0.6349 0.8863; 0.0855 0.8847 0.1559; 0.1698 0.8950 0.4141; 0.0835 0.8972 0.6699; 0.1667 0.8925 0.9188; 0.3967 0.1274 0.1369; 0.3576 0.1161 0.3852; 0.3912 0.1162 0.6365; 0.3377 0.1256 0.8898; 0.3372 0.3780 0.1734; 0.4299 0.3497 0.4195; 0.3335 0.3646 0.6574; 0.4180 0.3597 0.9165; 0.3965 0.6229 0.1369; 0.3506 0.6145 0.3824; 0.3925 0.6176 0.6344; 0.3487 0.6180 0.8865; 0.3391 0.8676 0.1602; 0.4227 0.8548 0.4167; 0.3304 0.8610 0.6653; 0.4167 0.8580 0.9127; 0.6446 0.1408 0.1351; 0.6078 0.1360 0.3845; 0.6388 0.1441 0.6338; 0.5895 0.1313 0.8835; 0.5906 0.3988 0.1655; 0.6737 0.3944 0.4159; 0.5818 0.4001 0.6727; 0.6674 0.3941 0.9146; 0.6434 0.6414 0.1346; 0.6023 0.6334 0.3844; 0.6412 0.6414 0.6342; 0.5990 0.6362 0.8843; 0.5850 0.9001 0.1678; 0.6707 0.8938 0.4149; 0.5823 0.8990 0.6684; 0.6667 0.8944 0.9161; 0.9005 0.1019 0.1312; 0.8571 0.1093 0.3859; 0.8923 0.1135 0.6375; 0.8375 0.1253 0.8818; 0.8392 0.3540 0.1676; 0.9315 0.3482 0.4144; 0.8334 0.3610 0.6594; 0.9194 0.3589 0.9129; 0.8966 0.6093 0.1370; 0.8544 0.6111 0.3874; 0.8943 0.6153 0.6367; 0.8504 0.6209 0.8856; 0.8312 0.8494 0.1702; 0.9269 0.8504 0.4142; 0.8336 0.8613 0.6627; 0.9242 0.8643 0.9185"}}, "notes_on_the_results": {"doubts": ["In PET-MAD the free path passes through a structure 23 meV per formula unit below both polar states. The barrier that is given counts from the start, and the climb out of that structure is larger."]}, "run_times": ["tighter r²SCAN+rVV10 relaxations of the phases in our DFT code, 6 runs (96 atoms): 68 to 178 s each on 8 vCPUs (AMD EPYC, Intel Xeon).", "one route's r²SCAN+rVV10 relaxations and elastic bands in our DFT code, with starts and steps from PET-MAD, 4 runs (96 atoms): 832 to 2,339 s each on 8 vCPUs (Intel Xeon).", "a search for paths with PET-MAD, and its r²SCAN+rVV10 saddles in our DFT code, 2 runs (96 atoms): 1,326 to 2,992 s each on 16 vCPUs (AMD EPYC, Intel Xeon).", "r²SCAN+rVV10 single points in our DFT code, with a search for lower electronic states and Bader charges (96 atoms): 2,343 s on 8 vCPUs (Intel Xeon).", "the phases, bands and saddle relaxed again in r²SCAN, in our DFT code, with steps from PET-MAD (96 atoms): 3,215 s on 8 vCPUs (Intel Xeon).", "tighter r²SCAN relaxations of the phases in our DFT code (96 atoms): 713 s on 8 vCPUs (Intel Xeon).", "r²SCAN single points in our DFT code, with a search for lower electronic states (96 atoms): 740 s on 8 vCPUs (AMD EPYC).", "the phases, bands and saddle relaxed again in PBEsol, in our DFT code, with steps from PET-MAD (96 atoms): 2,016 s on 8 vCPUs (Intel Xeon).", "tighter PBEsol relaxations of the phases in our DFT code (96 atoms): 1,363 s on 8 vCPUs (Intel Xeon).", "PBEsol single points in our DFT code, with a search for lower electronic states (96 atoms): 236 s on 8 vCPUs (AMD EPYC).", "the phases, bands and saddle relaxed again in LDA, in our DFT code, with steps from PET-MAD (96 atoms): 2,372 s on 8 vCPUs (Intel Xeon).", "tighter LDA relaxations of the phases in our DFT code (96 atoms): 953 s on 8 vCPUs (Intel Xeon).", "LDA single points in our DFT code, with a search for lower electronic states (96 atoms): 570 s on 8 vCPUs (Intel Xeon).", "HSE06 single points in our DFT code, with a search for lower electronic states (96 atoms): 3,673 s on 16 vCPUs (Intel Xeon).", "r²SCAN+rVV10 single points in our DFT code, with a search for lower electronic states and Berry phases (96 atoms): 3,751 s on 8 vCPUs (Intel Xeon).", "r²SCAN single points in our DFT code, with a search for lower electronic states and Berry phases (96 atoms): 3,550 s on 8 vCPUs (Intel Xeon).", "PBEsol single points in our DFT code, with a search for lower electronic states and Berry phases (96 atoms): 1,032 s on 8 vCPUs (Intel Xeon).", "LDA single points in our DFT code, with a search for lower electronic states and Berry phases (96 atoms): 428 s on 8 vCPUs (AMD EPYC).", "HSE06 single points in our DFT code, with a search for lower electronic states, 2 runs (96 atoms): 48 to 56 s each on one H100."]}